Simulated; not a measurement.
{"formula": "PdCu5Zn2", "space_group": "Pbam", "property": "Bader charges", "method": {"name": "r²SCAN, with Bader's analysis of the density", "program": "our DFT code", "known_error": "In our tests on over 100 crystals, our DFT code's and VASP's mean charges of an element differed by 0.01 e in the median, and by about 0.3 e at most, in perchlorates, where our DFT code's match a calculation with all the electrons."}, "notes": ["A Bader charge is not an oxidation state: in a salt it's usually smaller, and in an alloy it also counts how the atoms share the space.", "Our own script averages the atoms' charges, and gives any maximum of the density on a bond between two like atoms of a non-metal or metalloid to those atoms.", "Electrons between the atoms, as in an electride, count as an atom's unless the density has a maximum there."], "values": {"mean_charges_e": {"Pd": -0.52, "Cu": -0.02, "Zn": 0.31}, "mean_basin_volumes_Å3": {"Pd": 16.1, "Cu": 12.0, "Zn": 11.5}}, "structure": {"cell": {"a": 5.204, "b": 10.377, "c": 3.663}, "sites": [["Pd", "2a", 0, 0, 0], ["Cu", "2c", 0, 0.5, 0], ["Cu", "4g", 0.009, 0.255, 0], ["Cu", "4h", 0.2395, 0.63, 0.5], ["Zn", "4h", 0.2454, 0.8747, 0.5]], "relaxed_in": "r²SCAN", "starting_structure": "a calculated one from the Alexandria database"}, "ground_state": {"method": "r²SCAN", "program": "our DFT code", "energy_above_hull_meV_per_atom": 26, "magnetic_order": "none"}, "run_times": {"this_property": ["Our DFT code, r²SCAN single point with Bader charges (16 atoms, 448 k-points): 26 s on 16 vCPUs (Intel Xeon)."]}}